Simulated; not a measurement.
{"formula": "Rb3OsO4(OH)2", "space_group": "P2_1/m", "property": "orbital make-up of the electronic states", "method": {"name": "r²SCAN, with Löwdin's projections of the states", "program": "our DFT code", "known_error": "In our tests on 61 crystals, our DFT code and VASP agreed within 0.05 eV on a centre and 1 point on a share nine times in ten, but another choice of orbitals often changes a share by 10 to 60% of itself, and typically moves a centre by 0.1 eV, or by 0.3 for an early metal's d and 0.7 for a metal's p."}, "notes": ["Our DFT code projects the states on free atoms' orbitals, made orthogonal by Löwdin's method, and our own script averages over energy, so counts and shares are approximate.", "A shell's centre is the mean energy of the middle 80% of its filled states, over all its element's atoms, and its marks are the means around their 10% and 90% points. Its count includes its share of the bonds, so a formally empty shell has one too.", "What a shell has below the lowest energy that is counted, as in the 2s bands of N, O and F, is left out, so its count can be short.", "Energies are from the valence-band top, and states are counted down to −12 eV, or −17 for Rb 4p. A shell may have gaps between its marks, so its centre is a mean and needn't be a level. Weight in a distant band can pull a mark far out, and the centre too.", "The shares of the highest filled and the lowest empty state are means over any states that are degenerate with them. Those within 0.3 eV can differ, since a flatter band nearby can outweigh that state.", "The rest of the states lies in shells that aren't named, such as most elements' outer s, or in no orbital, as between the atoms. Most metals' empty p shells aren't projected on, so their neighbours' counts and shares take in part of that weight.", "These states are calculated without spin–orbit coupling, which would split Os 5d and Rb 4p.", "The remaining notes are on the crystal's structure and ground state.", "The magnetic orders were compared without spin–orbit coupling, which is strong on Os, and can change which is lowest.", "r²SCAN can choose the wrong magnetic order, or give one to a crystal that really has none."], "caution": "The crystal's structure or ground state is in some doubt; see the notes after the results.", "structure": {"cell": {"a": 6.659, "b": 9.692, "c": 6.761, "beta": 117.63}, "sites": [["Rb", "2e", 0.0034, 0.25, 0.0755], ["Rb", "4f", 0.2448, 0.5704, 0.5153], ["Os", "2e", 0.3982, 0.25, 0.8187], ["O", "2e", 0.1628, 0.25, 0.5448], ["O", "2e", 0.517, 0.25, 0.1136], ["O", "4f", 0.1907, 0.0871, 0.8498], ["O", "4f", 0.4296, 0.6155, 0.2139], ["H", "4f", 0.2902, 0.0331, 0.9795]], "relaxed_in": "r²SCAN", "starting_structure": "a calculated one from the Open Quantum Materials Database"}, "values": {"filled_shells": {"Rb 4p": {"electrons_per_atom": 6.0, "centre_eV": -10.7, "lower_mark_eV": -11.2, "upper_mark_eV": -10.4}, "Os 5d": {"electrons_per_atom": 4.8, "centre_eV": -6.26, "lower_mark_eV": -7.2, "upper_mark_eV": -2.7}, "O 2p": {"electrons_per_atom": 4.9, "centre_eV": -3.62, "lower_mark_eV": -6.8, "upper_mark_eV": -1.8}, "H 1s": {"electrons_per_atom": 0.3, "centre_eV": -6.23, "lower_mark_eV": -7.3, "upper_mark_eV": -4.3}}, "shares_within_0.3_eV_of_the_valence_band_top_percent": {"O 2p": 53, "Os 5d": 43, "the rest": 4}, "shares_within_0.3_eV_of_the_conduction_band_bottom_percent": {"O 2p": 49, "Os 5d": 45, "H 1s": 1, "the rest": 5}, "shares_of_the_highest_filled_state_percent": {"O 2p": 54, "Os 5d": 42, "the rest": 3}, "shares_of_the_lowest_empty_state_percent": {"O 2p": 51, "Os 5d": 43, "H 1s": 1, "the rest": 4}, "other_spins_edge_below_the_valence_band_top_eV": 1.38, "other_spins_edge_above_the_conduction_band_bottom_eV": 0.18, "top_and_bottom_have_opposite_spins": false}, "ground_state": {"method": "r²SCAN", "program": "our DFT code", "energy_above_hull_meV_per_atom": 1, "magnetic_order": "ferromagnetic", "kind_of_order_is_decided_in_this_method": false}, "notes_on_the_results": {"notes": ["The highest energy at which Rb 4p holds most of the states is −10.31 eV, and the next band begins 2.85 eV above that.", "The remaining notes are on the crystal's structure and ground state.", "The magnetic order is undecided, since the lowest states are too close to rank with confidence.", "Without a U, the gap in r²SCAN of a compound with moments on an open d shell can be several times too narrow."]}, "run_times": {"this_property": ["Our DFT code, r²SCAN single point with density of states (24 atoms, 75 k-points, 600-point k-mesh for the density of states, spin-polarised): 2.7 min on 16 vCPUs (Intel Xeon)."]}}